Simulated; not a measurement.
{"formula": "AgPF6", "space_group": "R-3m", "property": "relaxed structure and formation energy", "method": {"name": "r²SCAN+rVV10", "program": "dft", "known_error": "On layered crystals in our tests, it missed measured formation enthalpies by 0.08 eV per atom and volumes by 1.9% on average; but in 131 F-rich crystals, r²SCAN+rVV10, mostly without a U, made every volume smaller than the measured one, by 6% on average. Its competing phases and elements may have used any of our builds. Put on one zero, their energies agreed within 0.13 meV per atom in nine of ten, but about one magnetic run in fifty ended in another state."}, "notes": ["The hull is built from a list of measured and predicted phases of these elements, in the same method. Most of those were relaxed by a learned potential and then loosely by DFT, which in a few left the potential's cell as it was.", "In our tests the cohesive energies of 22 transition metals missed by 0.4 eV per atom on average, and a compound carries its elements' errors in proportion.", "The formation energy is relative to fcc Ag, black P (measured enthalpies usually start from red P or else from white P, which lies higher) and F₂ molecules.", "r²SCAN+rVV10 puts Cu's and Ag's filled d levels too high, so such a compound's gap is typically 1 to 2 eV too narrow, and can close."], "structure": {"cell": {"a": 6.956, "c": 6.546}, "sites": [["Ag", "3a", 0, 0, 0], ["P", "3b", 0, 0, 0.5], ["F", "18h", 0.1091, 0.8909, 0.6439]], "relaxed_in": "r²SCAN+rVV10", "before_relaxation": {"source": "a calculated one from the Alexandria database", "space_group": "C2/m", "cell": {"a": 5.711, "b": 8.03, "c": 4.898, "beta": 100.09}, "sites": [["Ag", "2a", 0, 0, 0], ["P", "2d", 0, 0.5, 0.5], ["F", "4i", 0.256, 0, 0.6344], ["F", "8j", 0.1154, 0.3561, 0.7209]]}}, "values": {"formation_energy_eV_per_atom": -2.482, "energy_above_hull_meV_per_atom": 0, "cohesive_energy_eV_per_atom": 3.99, "band_gap_eV": 4.09, "gap_is_direct": false, "least_direct_gap_eV": 4.13, "density_g_per_cm3": 4.59, "volume_Å3_per_atom": 11.43, "magnetic_order": "none", "dimensions_of_bonding": 3, "is_polar": false, "nearest_neighbours_Å": {"P–F": 1.62, "Ag–F": 2.68}, "neighbours": {"Ag": "12 F (6 at 2.68 and 6 at 2.71 Å)", "P": "6 F at 1.62 Å", "F": "1 P at 1.62 Å and 2 Ag at 2.68 and 2.71 Å"}, "lowest_mixture_of_other_formulas": [{"formula": "PF5", "space_group": "P6_3/mmc", "share_of_atoms": 0.75, "formation_energy_eV_per_atom": -2.827, "structure_is_from": "the Materials Project"}, {"formula": "AgF", "space_group": "P6_3/mmc", "share_of_atoms": 0.25, "formation_energy_eV_per_atom": -1.169, "structure_is_from": "our own calculations"}], "energy_above_that_mixture_meV_per_atom": -70}, "notes_on_the_results": {"notes": ["DFT reaches this structure both by itself and after a learned potential has taken the relaxation's first steps. No distortion of lower symmetry was looked for, except any that an order of spins or orbitals brings, so the crystal may be unstable against one.", "The crystal's relaxation began in space group C2/m with 8 atoms in the primitive cell, and ended within 0.03 Å of the higher symmetry of space group R-3m.", "Through its 12 F, Ag shares faces with 2 P, edges with 6 Ag, and corners with 6 P. Through its 6 F, P shares faces with 2 Ag, and corners with 6 Ag.", "The crystal's strongest bonds, judged by their lengths, formed layers before its relaxation, and now form a three-dimensional network. A bond that joins them, Ag–F, has shortened from 3.29 to 2.71 Å.", "The AgF in the mixture lies 30 meV per atom below a measured form, which is in space group Fm-3m (COD 9008598).", "Another structure of this formula, one from Alexandria in space group R-3, lies 5 meV per atom above the crystal, which counts as a tie, and its volume is about 7% larger.", "No moments survive from a start with parallel spins.", "The band gap is indirect, from the zone-boundary point k = (0.5, 0, 0.5) to Γ. The least direct gap lies at Γ. Here k is in the reciprocal axes of the conventional cell."]}, "run_times": {"relaxation_and_ground_state": ["The learned potential PET-MAD, first guess at the structure, which DFT may not use (8 atoms): 16 s on 4 vCPUs (AMD EPYC).", "r²SCAN+rVV10 single point, 2 runs (8 atoms, spin-polarised): 7 s (80 k-points) and 8 s (96 k-points) on 4 vCPUs (AMD EPYC).", "r²SCAN+rVV10 relaxation, 3 runs (8 atoms): from 9 s (75 k-points, 4 steps) to 12 s (96 k-points, 8 steps) on 4 vCPUs (AMD EPYC), summing to 31 s.", "r²SCAN+rVV10 relaxation (8 atoms, 378 k-points, 2 steps): 7 s on 16 vCPUs (AMD EPYC).", "r²SCAN+rVV10 single point with band energies (8 atoms, 96 k-points, bands at 188 k-points): 7 s on 16 vCPUs (AMD EPYC).", "r²SCAN+rVV10 single point with band energies (8 atoms, 96 k-points, bands at 32 k-points): 6 s on 4 vCPUs (AMD EPYC).", "Together these used 8.3 vCPU-minutes."]}}